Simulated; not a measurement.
{"series": "Exchange of acac in Ni(acac)2 with a co-reactant, in the gas", "what_changes": "the co-reactant", "about": "These values are gathered from the members' own records, and the series may have further members that aren't given here. A pair of members is compared in the methods that have both. The methods disagree on it if two put it in opposite orders, each by more than any stated margin, and it's otherwise too close to tell if one is within that margin. Signs are counted likewise. A percentage is null where the mean size is within the margin. Agreement between methods doesn't show that they're right.", "quantities": [{"quantity": "the reaction's enthalpy at 298 K, in kJ/mol", "methods_and_checks": ["Single points, in Gaussian bases, on PBE0-D3(BJ) structures, with shared vibrational and spin–orbit terms. CCSD(T) is in a triple-zeta basis, with MP2's correction to quadruple zeta. A member may never have been made. The check that follows covers only the members that are marked as within it. On 30 measured exchange enthalpies (nearly all the mean, per ligand, of replacing all of a centre's halides, methyls or hydrides with HF or water), ωB97M-V is off by a mean of 5 kJ/mol (11%), and passes the marks that were set beforehand."], "members": [{"member": "H2, which leaves H on the centre and gives H–acac", "note": "ωB97M-V's reaction energy is 28 kJ/mol below CCSD(T)'s 181 (both electronic), so the main value is unsure. In ωB97M-V, Ni(acac)2 is a mixture of spins (⟨S²⟩ is 0.19, against 0.00 for a pure singlet), and its energy isn't corrected for that. In ωB97M-V the triplet of Ni(acac)2 is only 4 kJ/mol higher, which is too little to be sure of its spin. The DFT code warned of NiH(acac) in CCSD(T) (large singles), so that method's value is less sure. Its own record has more doubts. ", "ωB97M-V": 159.3, "PBE0-D3(BJ)": 149.2, "r²SCAN-D4": 182.8, "ωB97M(2)": 202.0, "CCSD(T)": 187.0}, {"member": "HF, which leaves F on the centre and gives H–acac", "note": "ωB97M-V's reaction energy is 28 kJ/mol below CCSD(T)'s 103 (both electronic), so the main value is unsure. In ωB97M-V, Ni(acac)2 is a mixture of spins (⟨S²⟩ is 0.19, against 0.00 for a pure singlet), and its energy isn't corrected for that. In ωB97M-V the triplet of Ni(acac)2 is only 4 kJ/mol higher, which is too little to be sure of its spin. Its own record has more doubts. ", "ωB97M-V": 75.1, "PBE0-D3(BJ)": 69.2, "r²SCAN-D4": 95.8, "ωB97M(2)": 122.2, "CCSD(T)": 102.8}, {"member": "NH3, which leaves NH2 on the centre and gives H–acac", "note": "In ωB97M-V, Ni(acac)2 is a mixture of spins (⟨S²⟩ is 0.19, against 0.00 for a pure singlet), and its energy isn't corrected for that. In ωB97M-V the triplet of Ni(acac)2 is only 4 kJ/mol higher, which is too little to be sure of its spin. Its own record has more doubts. ", "ωB97M-V": 126.6, "PBE0-D3(BJ)": 116.0, "r²SCAN-D4": 135.4, "ωB97M(2)": 158.2, "CCSD(T)": 145.2}, {"member": "H2O, which leaves OH on the centre and gives H–acac", "note": "In ωB97M-V, Ni(acac)2 is a mixture of spins (⟨S²⟩ is 0.19, against 0.00 for a pure singlet), and its energy isn't corrected for that. In ωB97M-V the triplet of Ni(acac)2 is only 4 kJ/mol higher, which is too little to be sure of its spin. Its own record has more doubts. ", "ωB97M-V": 108.7, "PBE0-D3(BJ)": 101.1, "r²SCAN-D4": 123.5, "ωB97M(2)": 147.2, "CCSD(T)": 130.4}], "agreement": {"margin": 4.0, "all methods": {"on_each_member's_sign": {"agree": 4, "disagree": 0}, "on_each_pair's_order": {"agree": 6, "disagree": 0}}, "PBE0-D3(BJ) against ωB97M-V": {"on_each_member's_sign": {"agree": 4, "disagree": 0}, "on_each_pair's_order": {"agree": 6, "disagree": 0}, "mean_difference": -8.55, "mean_absolute_difference_as_percent_of_the_mean_size": 7.3, "mean_absolute_difference_in_changes_between_members_as_percent_of_their_mean_size": 6.1}, "r²SCAN-D4 against ωB97M-V": {"on_each_member's_sign": {"agree": 4, "disagree": 0}, "on_each_pair's_order": {"agree": 6, "disagree": 0}, "mean_difference": 17.0, "mean_absolute_difference_as_percent_of_the_mean_size": 14.4, "mean_absolute_difference_in_changes_between_members_as_percent_of_their_mean_size": 18.5}, "ωB97M(2) against ωB97M-V": {"on_each_member's_sign": {"agree": 4, "disagree": 0}, "on_each_pair's_order": {"agree": 6, "disagree": 0}, "mean_difference": 40.0, "mean_absolute_difference_as_percent_of_the_mean_size": 34.0, "mean_absolute_difference_in_changes_between_members_as_percent_of_their_mean_size": 18.7}, "CCSD(T) against ωB97M-V": {"on_each_member's_sign": {"agree": 4, "disagree": 0}, "on_each_pair's_order": {"agree": 6, "disagree": 0}, "mean_difference": 23.9, "mean_absolute_difference_as_percent_of_the_mean_size": 20.4, "mean_absolute_difference_in_changes_between_members_as_percent_of_their_mean_size": 12.3}}}, {"quantity": "the saddle point's enthalpy over the separate reactants at 298 K, in kJ/mol", "methods_and_checks": ["Single points, in Gaussian bases, on PBE0-D3(BJ) structures, with shared vibrational and spin–orbit terms. CCSD(T) is in a triple-zeta basis, with MP2's correction to quadruple zeta. A member may never have been made. The check that follows covers only the members that are marked as within it. A check on 9 measured activation energies (of β-hydride elimination from alkyls of B, Al and Ga, and of the decay of SiH4, Si2H6 and GeH4) missed its marks, as only 5 gave a saddle in PBE0. With ωB97M-V added for such saddles, 9 of the same cases give one, and ωB97M-V is off by a mean of 10 kJ/mol (6.3%), and most on Si2H6, whose saddle lies under its products. Its changes between like molecules are 83% off, and too few are clear for a verdict. Any complex of the two reactants isn't calculated here. Where a Lewis acid meets a base such as NH3 or H2O, the barrier from their complex can be higher by 100 kJ/mol or more."], "members": [{"member": "H2, which leaves H on the centre and gives H–acac", "note": "The saddle is a singlet, and leads to products of that spin or to their complex. Reaching the triplet product needs a change of spin, and a saddle in that spin may lie lower. In enthalpy the saddle lies below the separate products, so parting those takes more than this barrier. Oxidative addition followed by reductive elimination, a common path on a centre with d electrons to spare, wasn't searched. ωB97M-V's reaction energy is 28 kJ/mol below CCSD(T)'s 181 (both electronic), so the main value is unsure. In ωB97M-V, Ni(acac)2 is a mixture of spins (⟨S²⟩ is 0.19, against 0.00 for a pure singlet), and its energy isn't corrected for that. In ωB97M-V the triplet of Ni(acac)2 is only 4 kJ/mol higher, which is too little to be sure of its spin. In ωB97M-V, the saddle is a mixture of spins (⟨S²⟩ is 0.17, against 0.00 for a pure singlet), and its energy isn't corrected for that. Its own record has more doubts. ", "ωB97M-V": 131.1, "PBE0-D3(BJ)": 117.5, "r²SCAN-D4": 119.7, "ωB97M(2)": 127.0, "CCSD(T)": 125.4}, {"member": "HF, which leaves F on the centre and gives H–acac", "note": "The saddle is a singlet, and leads to products of that spin or to their complex. Reaching the triplet product needs a change of spin, and a saddle in that spin may lie lower. In enthalpy the saddle lies below the separate products, so parting those takes more than this barrier. ωB97M-V's reaction energy is 28 kJ/mol below CCSD(T)'s 103 (both electronic), so the main value is unsure. In ωB97M-V, Ni(acac)2 is a mixture of spins (⟨S²⟩ is 0.19, against 0.00 for a pure singlet), and its energy isn't corrected for that. In ωB97M-V the triplet of Ni(acac)2 is only 4 kJ/mol higher, which is too little to be sure of its spin. In ωB97M-V, the saddle is a mixture of spins (⟨S²⟩ is 0.67, against 0.00 for a pure singlet), and its energy isn't corrected for that. Its own record has more doubts. ", "ωB97M-V": 32.4, "PBE0-D3(BJ)": 28.9, "r²SCAN-D4": 39.2, "ωB97M(2)": 62.9, "CCSD(T)": 61.6}], "agreement": {"margin": 4.0, "all methods": {"on_each_member's_sign": {"agree": 2, "disagree": 0}, "on_each_pair's_order": {"agree": 1, "disagree": 0}}, "PBE0-D3(BJ) against ωB97M-V": {"on_each_member's_sign": {"agree": 2, "disagree": 0}, "on_each_pair's_order": {"agree": 1, "disagree": 0}, "mean_difference": -8.55, "mean_absolute_difference_as_percent_of_the_mean_size": 10.5, "mean_absolute_difference_in_changes_between_members_as_percent_of_their_mean_size": 10.2}, "r²SCAN-D4 against ωB97M-V": {"on_each_member's_sign": {"agree": 2, "disagree": 0}, "on_each_pair's_order": {"agree": 1, "disagree": 0}, "mean_difference": -2.3, "mean_absolute_difference_as_percent_of_the_mean_size": 11.1, "mean_absolute_difference_in_changes_between_members_as_percent_of_their_mean_size": 18.4}, "ωB97M(2) against ωB97M-V": {"on_each_member's_sign": {"agree": 2, "disagree": 0}, "on_each_pair's_order": {"agree": 1, "disagree": 0}, "mean_difference": 13.2, "mean_absolute_difference_as_percent_of_the_mean_size": 21.2, "mean_absolute_difference_in_changes_between_members_as_percent_of_their_mean_size": 35.1}, "CCSD(T) against ωB97M-V": {"on_each_member's_sign": {"agree": 2, "disagree": 0}, "on_each_pair's_order": {"agree": 1, "disagree": 0}, "mean_difference": 11.8, "mean_absolute_difference_as_percent_of_the_mean_size": 21.3, "mean_absolute_difference_in_changes_between_members_as_percent_of_their_mean_size": 35.4}}}]}